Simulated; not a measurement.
{"formula": "MgGeO3", "space_group": "Cmcm", "property": "electric field gradients and quadrupole couplings", "method": {"name": "r²SCAN", "program": "dft", "known_error": "In our tests on 74 crystals, 83 quadrupole couplings of various elements lay typically 10% from the measured ones, and within 25% four times in five, though small ones can be far off."}, "notes": ["The gradients are for atoms at rest. Vzz is the tensor's principal value of largest size. A coupling is the size of eQVzz/h, for the isotope's tabulated quadrupole moment Q (Stone, IAEA, INDC(NDS)-0833, 2021). A site's number counts its element's sites in the structure's order.", "The remaining notes are on the crystal's structure and ground state.", "The gap in r²SCAN is typically 20 to 30% too narrow, by our tests."], "caution": "Some of these results are doubtful; see the notes after them.", "values": {"sites": {"Mg": {"Vzz_1e21_V_per_m2": 1.35, "asymmetry": 0.15, "Vzz_axis": "along c", "isotope": "25Mg", "quadrupole_coupling_size_MHz": 6.49, "highest_NQR_line_MHz": 1.94}, "Ge": {"Vzz_1e21_V_per_m2": 1.72, "asymmetry": 0.42, "isotope": "73Ge", "quadrupole_coupling_size_MHz": 8.16, "highest_NQR_line_MHz": 1.34}, "O1": {"Vzz_1e21_V_per_m2": -9.02, "asymmetry": 0.91, "isotope": "17O", "quadrupole_coupling_size_MHz": 5.58, "highest_NQR_line_MHz": 1.5}, "O2": {"Vzz_1e21_V_per_m2": -9.36, "asymmetry": 0.58, "isotope": "17O", "quadrupole_coupling_size_MHz": 5.79, "highest_NQR_line_MHz": 1.64}}}, "structure": {"cell": {"a": 2.809, "b": 9.342, "c": 6.931}, "sites": [["Mg", "4c", 0, 0.26, 0.25], ["Ge", "4a", 0, 0, 0], ["O", "4c", 0, 0.9169, 0.25], ["O", "8f", 0, 0.3691, 0.5599]], "relaxed_in": "r²SCAN", "starting_structure": "a calculated one from the Materials Project"}, "ground_state": {"method": "r²SCAN", "program": "dft", "energy_above_hull_meV_per_atom": 140, "magnetic_order": "none"}, "notes_on_the_results": {"notes": ["Where the asymmetry is near 1, Vzz's sign and axis say little.", "The remaining notes are on the crystal's structure and ground state.", "The crystal lies 140 meV per atom above another structure of this formula, a measured one (COD 9000963) in space group C2/c."]}, "run_times": {"this_property": ["r²SCAN single point with electric field gradients (10 atoms, 432 k-points): 5 s on 4 vCPUs (AMD EPYC)."]}}